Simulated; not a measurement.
{"formula": "EuTe", "space_group": "Fm-3m", "property": "the optical frequencies, with the atoms that move in each", "method": {"name": "lattice dynamics at Γ, starting from the crystal as relaxed in vdW-DF2", "program": "VASP 6.6.1", "run_in": "vdW-DF2", "as_run": ["VASP calculated the vibrations at Γ from displacements in vdW-DF2, for the relaxed crystal, in its magnetic order."], "in_general": "The harmonic frequencies at the zone centre of the primitive cell are calculated in the ground state's own method and magnetic order, for a metal or an insulator. They leave out the longitudinal shift, anharmonicity and the rest of the zone, so they can't show that a crystal is stable. Against 15 or more crystals' measurements, r²SCAN's and HSE06's highest frequency was typically 2 or 3% off, more if soft. Our DFT code gives the force constants, or VASP the forces on displaced atoms, from which our own scripts take them. The scripts impose the crystal's symmetry and the acoustic sum rule, and find the modes.", "caveats": ["The ground state's runs didn't search the filling of the open d or f shell, so a state of lower energy, perhaps with a gap, may have been missed."]}, "notes": ["VASP calculated the vibrations at Γ from displacements in vdW-DF2, for the relaxed crystal, in its magnetic order."], "structure": {"cell": {"a": 6.74}, "sites": [["Eu", "4a", 0, 0, 0], ["Te", "4b", 0.5, 0.5, 0.5]], "relaxed_in": "vdW-DF2", "starting_structure": "a measured one from the Crystallography Open Database"}, "values": {"lowest_optical_vibration_at_Γ_in_cm⁻¹": 96, "highest_vibration_at_Γ_without_the_longitudinal_shift_in_cm⁻¹": 96}, "notes_on_the_results": {"notes": ["Optical vibrations at Γ in cm⁻¹: 96 (×3). Its kinetic energy is 54% Te and 46% Eu.", "Each element's frequency in cm⁻¹, if one of its atoms moved in every primitive cell, all in step, with the other atoms held, as a root mean square over sites and directions: Eu 65 and Te 71. The root mean square of all the frequencies at Γ, with the three acoustic ones as zero, is 68 cm⁻¹."]}, "run_times": {"this_calculation": ["VASP, vdW-DF2 forces in one displaced cell for Γ phonons, 2 runs (2 atoms, 14×14×14 k-mesh, spin-polarised): 3.6 to 4.5 min each on 16 vCPUs."]}}